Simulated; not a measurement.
{"formula": "Gd4GaSbS9", "space_group": "Aea2", "property": "relaxed structure and ground state", "method": {"name": "optB88-vdW", "program": "VASP 6.6.1", "in_general": "The crystal is relaxed with density functional theory in VASP, a plane-wave PAW code, using optB88-vdW, a nonlocal van der Waals functional, with spin. DFT starts from a learned potential's guess (PET-MAD or PET-OMat) where that lies near the starting structure, and from the starting structure too where the guess goes far. A few collinear magnetic orders are tried wherever a moment survives, and the relaxation keeps the starting symmetry unless such an order lowers it. All this is at 0 K, for perfectly ordered crystals, without zero-point energy, spin–orbit coupling or a Hubbard U. VASP gives the energies, forces and stresses, and our own optimiser moves the atoms and the cell, with the stress corrected for the finite cutoff."}, "structure": {"cell": {"a": 13.637, "b": 13.97, "c": 14.183}, "sites": [["Gd", "8b", 0.1004, 0.172, 0], ["Gd", "8b", 0.1031, 0.1099, 0.4493], ["Gd", "8b", 0.184, 0.1656, 0.7174], ["Gd", "8b", 0.1866, 0.3906, 0.4898], ["Ga", "8b", 0.0908, 0.3951, 0.2265], ["Sb", "8b", 0.1139, 0.4197, 0.7595], ["S", "4a", 0, 0, 0.0058], ["S", "4a", 0, 0, 0.6323], ["S", "8b", 0.0108, 0.1951, 0.8204], ["S", "8b", 0.0686, 0.2534, 0.575], ["S", "8b", 0.0815, 0.0951, 0.251], ["S", "8b", 0.1001, 0.409, 0.9344], ["S", "8b", 0.1902, 0.3016, 0.1314], ["S", "8b", 0.1969, 0.4885, 0.3151], ["S", "8b", 0.2444, 0.233, 0.3849], ["S", "8b", 0.2478, 0.0573, 0.0697]], "relaxed_in": "optB88-vdW", "starting_structure": "a measured one from the Crystallography Open Database", "before_relaxation": {"space_group": "Aea2", "cell": {"a": 13.573, "b": 13.896, "c": 14.098}, "sites": [["Gd", "8b", 0.101, 0.172, 0], ["Gd", "8b", 0.1039, 0.1115, 0.4466], ["Gd", "8b", 0.1817, 0.1657, 0.7164], ["Gd", "8b", 0.1859, 0.3907, 0.4893], ["Ga", "8b", 0.0923, 0.3948, 0.2267], ["Sb", "8b", 0.1127, 0.4204, 0.7597], ["S", "4a", 0, 0, 0.0077], ["S", "4a", 0, 0, 0.6365], ["S", "8b", 0.0072, 0.1948, 0.8212], ["S", "8b", 0.0677, 0.253, 0.5746], ["S", "8b", 0.0815, 0.0936, 0.2481], ["S", "8b", 0.0994, 0.41, 0.9325], ["S", "8b", 0.19, 0.3021, 0.1313], ["S", "8b", 0.1973, 0.4885, 0.314], ["S", "8b", 0.2459, 0.2342, 0.3832], ["S", "8b", 0.249, 0.0572, 0.0691]]}}, "values": {"volume_Å3_per_atom": 22.52, "density_g_per_cm3": 5.45, "formation_energy_eV_per_atom": -1.701, "band_gap_eV": 1.44, "least_direct_gap_eV": 1.44, "magnetic_order": "antiferromagnetic", "net_spin_moment_μB_per_formula_unit": 0.0, "largest_atomic_spin_moment_μB": 6.88}, "measured": ["Measured at an unlisted temperature: a = 13.573 Å, b = 13.896 Å and c = 14.098 Å (Chen et al., Journal of the American Chemical Society, 2011; COD 4105841). The relaxed volume is 1.6% larger. In the measured cell, the relaxed fractional coordinates put every atom within 0.07 Å of its measured place."], "notes_on_the_results": {"notes": ["Relaxed Gd₄GaSbS₉: space group Aea2, 60 atoms in the primitive cell, 22.52 Å³ per atom, 5.45 g/cm³", "Neighbours: Gd1 has 7 S (6 at 2.74 to 2.87 and 1 at 3.44 Å) [1 more S at 3.73 Å]. Gd2 has 9 S (6 at 2.72 to 2.84 and 3 at 3.33 to 3.73 Å). Gd3 has 8 S (6 at 2.74 to 2.84 and 2 at 3.38 to 3.62 Å). Gd4 has 7 S at 2.72 to 3.02 Å [1 more S at 3.80 Å]. Ga has 4 S (1 at 2.30, 2 at 2.32 and 1 at 2.34 Å) [GaS₄ tetrahedron, angles 106 to 112°]. Sb has 4 S (2 at 2.49, 1 at 2.67 and 1 at 2.86 Å) [SbS₄, all to one side, with angles of 79 to 159°]. S1 has 4 Gd (2 at 2.77 and 2 at 2.98 Å). S2 has 2 Ga at 2.34 Å (110° apart) and 4 Gd (2 at 3.33 and 2 at 3.62 Å). S3 has 1 Ga at 2.30 Å and 3 Gd (1 at 2.81, 1 at 2.84 and 1 at 3.63 Å). S4 and S9 have 4 Gd at 2.72 to 2.84 Å. S5 has 2 Sb at 2.49 and 2.67 Å and 2 Gd at 2.84 and 3.38 Å. S6 has 1 Sb at 2.49 Å and 4 Gd (3 at 2.79 to 3.02 and 1 at 3.44 Å). S7 has 1 Ga at 2.32 Å and 3 Gd (1 at 2.83, 1 at 2.87 and 1 at 2.90 Å). S8 has 1 Ga at 2.32 Å, 2 Gd at 2.83 and 2.84 Å and 1 Sb at 2.86 Å. S10 has 4 Gd (1 at 2.72 and 3 at 2.75 Å). The shortest Gd–Sb distance is 3.72 Å, Sb–Sb 3.83 Å, Ga–Ga 3.84 Å and Gd–Ga 3.84 Å.", "Formation energy: −1.701 eV per atom, from hcp Gd (space group P6_3/mmc, antiferromagnetic in optB88-vdW, unlike the real metal), α-Ga (space group Cmce), rhombohedral Sb (space group R-3m) and orthorhombic S₈ (space group Fddd).", "Magnetism: antiferromagnetic, with no net moment. Spins are parallel out to 4.01 Å, and opposed in all of the Gd2–Gd3 pairs at 4.03 Å and in all of the Gd1–Gd4 pairs at 4.11 Å. The spins form alternating (100) layers, 1.1 to 2.8 Å apart. The pairs that S bridges at over 140° are Gd–S–Gd at 5.28 to 6.83 Å (141 to 177°), all opposed; and Gd–S–Gd at 5.45 to 6.68 Å (148 to 160°), all parallel. The moments within atomic spheres, whose radii are about 0.4 of each atom's shortest bond and so grow with it, are Gd1 ±6.88, Gd2 ±6.88, Gd3 ±6.88, Gd4 ±6.88 μB. A doubled cell would be over our limit of 80 atoms, so spins that are one cell apart were parallel in every start.", "This is the lowest state found from 12 collinear starts. On the structure relaxed from parallel spins, rougher runs with fewer k-points give the states these energies in meV per Gd, by the share of pairs that are opposed: this order (none of Gd1–Gd4 at 4.01 Å, all of Gd2–Gd3 at 4.03 Å, all of Gd2–Gd4 at 4.12 Å, all of Gd1–Gd2 at 4.19 Å, all of Gd3–Gd4 at 5.28 Å, all at 5.32 Å and all of Gd1–Gd1 at 5.53 Å), −3.4; none of Gd1–Gd4 at 4.01 Å, all of Gd2–Gd3 at 4.03 Å, all of Gd2–Gd4 at 4.12 Å, half of Gd1–Gd2 at 4.19 Å, none of Gd3–Gd4 at 5.28 Å, none at 5.32 Å and all of Gd1–Gd1 at 5.53 Å, −3.3; all of Gd1–Gd4 at 4.01 Å, none of Gd2–Gd3 at 4.03 Å, all of Gd2–Gd4 at 4.12 Å, half of Gd1–Gd2 at 4.19 Å, all of Gd3–Gd4 at 5.28 Å, all at 5.32 Å and all of Gd1–Gd1 at 5.53 Å, −3.3; parallel, 0. With the full k-points, and relaxed only where that promised a gain, this state lies 3.3 meV per Gd below parallel spins. Relaxing this order promised next to no gain, so its structure is the one to which the parallel start relaxed. The list leaves out further states, from −3.2 up.", "Band gap (optB88-vdW): 1.44 eV, direct, at a point near k = (0.33, 0, 0). The conduction bands are as low at the zone-boundary point k = (0, 0.5, 0.5), to within 0.01 eV. Here k is in the reciprocal axes of the conventional cell."]}, "run_times": {"this_calculation": ["The learned potential PET-OMat, first guess at the structure, which DFT may not use (60 atoms): 10 s on 4 vCPUs (Intel Xeon).", "VASP, optB88-vdW single point, 16 runs (60 atoms, spin-polarised): from 11 min (4 k-points, light settings) to 45 min (3×3×3 k-mesh) on 32 vCPUs, summing to 5.4 h.", "The learned potential PET-OMat, finite-difference Hessian to precondition DFT's relaxation (60 atoms): 14 s on 4 vCPUs (Intel Xeon).", "VASP, optB88-vdW relaxation (60 atoms, 4 k-points, spin-polarised, 5 steps): 84 min on 32 vCPUs (Intel Xeon).", "VASP, optB88-vdW single point with band energies (60 atoms, 3×3×3 k-mesh, bands at 81 k-points, spin-polarised): 9.5 h on 32 vCPUs (AMD EPYC).", "Together these used 522 vCPU-hours."]}}